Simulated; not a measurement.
{"material": "amorphous SiO₂/largely crystalline HfO₂ with an oxide layer of 75% Ga and 25% Nb", "family": "dipole layers between amorphous silica and largely crystalline hafnia", "design": {"dopant": "Nb", "codopant": "Ga", "share": 75}, "added_cations_1e14_per_cm2": {"Ga": 5.44, "Nb": 1.81}, "method": "Learned potentials made this structure. NEP89 quenched the two films, and PET-MAD relaxed them, and then, with every mass set to 25 u, melted the middle of the stack at 5000 K, held it at 3200 K for 4.5 ps, cooled it to 1400 K in 9 ps and then to 100 K, and relaxed it. r²SCAN at 500 eV (PAW, Γ point, dipole correction) then relaxed it for up to 12 steps, towards 0.12 eV/Å. Atoms tagged 0 stayed where the potentials put them, and those tagged 2 moved as one body. The undoped stacks' and crystalline oxides' values were calculated beforehand in the DFT code, with the same PAW files. A threshold shift is the vacuum step of a blank, which is the same stack with a layer of HfO₂, less this stack's.", "check_against_measurements": "This method missed its check: for six elements, differences between mean shifts were 0.32 V off, where 0.25 was allowed and predicting no change gives 0.44. That supports a large change's direction, and not its size. The other quantities are unchecked. No measured shift was compared for Ga. No measured shift was compared for Nb.", "limits": "There is no silicon channel, gate metal or fixed charge, and the layer was put at the interface by hand. The potentials have no explicit long-range electrostatics. PET-MAD's energies favour large dipoles more than r²SCAN's do, so it probably exaggerates differences between layers. The slab's free faces can set its gap. The melt's height is fixed by an assumed volume for each oxide, which the added thickness mostly repeats.", "note": "This is one small glass. Its step scatters from glass to glass by 0.6 to 1.2 V, depending on the layer, so only the mean of many is a prediction. A state's shares are as the DFT code divides it among the atoms, and another division would give other shares.", "zero_of_the_shifts": "The blank only adds HfO₂ to HfO₂, which should shift nothing, yet its vacuum step lies 0.26 ± 0.05 V from that of the stack with no layer, for an unknown cause. So the zero of these shifts is unsure by about that much, and those from the blank were mostly more negative than the measured ones.", "threshold_shift_of_all_cells_V": {"mean": 0.107, "standard_error": 0.062, "cells": 126, "mean_from_the_stack_with_no_layer": 0.369}, "r2SCAN": {"vacuum_step_hafnia_less_silica_eV": -1.186, "slab_gap_eV": 3.587, "highest_filled_state_shares": {"O": 0.95, "Si": 0.0, "Hf": 0.04, "Ga": 0.0, "Nb": 0.0}, "lowest_empty_state_shares": {"O": 0.32, "Si": 0.01, "Hf": 0.1, "Ga": 0.01, "Nb": 0.57}, "threshold_shift_V": 0.084, "largest_force_left_eV_per_angstrom": 0.066, "dopants": {"Ga": {"effective_coordination_number": 3.76, "oxygen_bond_angstrom": 1.854, "share_of_its_oxygens_on_Si": 0.45, "share_of_its_oxygens_on_Hf": 0.45}, "Nb": {"effective_coordination_number": 4.73, "oxygen_bond_angstrom": 1.923, "share_of_its_oxygens_on_Si": 0.5, "share_of_its_oxygens_on_Hf": 0.4}}, "Si_O_Si_bridges": 40, "oxygens_on_one_Si": 16, "O_O_bonds": 0}, "structure_from_the_learned_potentials": {"cell_angstrom": [10.5, 10.5, 29.0], "elements": "O Si O Si O O Si Si O Si O Si O O O O Si O O O O Si Si O O O Si O O O O O Si O O O O Si O O O O Si O O Si Si Si O O O Si O O Si O O O O O O Si Si O O O O O Si Si Si Si O O O O O Hf O Hf O Hf O O O O Hf O O O Hf O O O Hf Hf O O O O O Hf O O O Hf O O O O O Hf Hf Hf Hf Hf Hf O O Hf O O O O Hf Hf O Hf O O Hf O Hf O O O O Hf Hf Hf O O O O O Ga Nb Ga Ga O Ga Ga O O Nb O O O Ga O O O O O O O", "tags": "1100011110000011101010000110011010101000100101000000110010011111111111001212111211112212122112111112212212221221121221222122121222221111221212111111111111111111111111", "positions_angstrom": [[0.114, 1.572, 12.209], [6.933, 1.224, 10.775], [5.775, 4.204, 5.641], [0.482, 7.724, 6.284], [7.397, 4.171, 7.651], [2.657, 3.688, 10.026], [4.186, 0.336, 11.913], [3.913, 0.29, 14.862], [6.333, 5.604, 13.374], [7.151, 4.893, 6.204], [1.87, 5.605, 8.519], [2.647, 4.184, 8.53], [4.549, 8.046, 6.542], [10.038, 4.964, 7.516], [6.784, 2.425, 9.692], [6.881, 5.173, 10.641], [6.329, 6.564, 9.926], [0.224, 9.252, 5.74], [7.495, 7.696, 9.864], [6.677, 8.81, 7.655], [5.615, 1.078, 11.698], [1.114, 0.074, 6.192], [10.056, 5.0, 5.884], [2.691, 8.866, 8.445], [0.391, 0.531, 7.56], [9.847, 3.991, 11.527], [2.283, 6.983, 12.435], [0.072, 7.45, 7.86], [1.223, 1.496, 5.411], [10.227, 6.028, 10.036], [8.873, 3.252, 13.727], [8.544, 4.627, 5.38], [2.624, 9.068, 10.097], [0.797, 4.043, 5.404], [3.963, 9.81, 10.665], [3.434, 2.932, 5.695], [7.063, 10.294, 9.997], [5.918, 7.465, 7.173], [4.088, 4.281, 7.794], [10.306, 6.548, 5.402], [10.25, 9.063, 15.127], [8.363, 1.619, 7.746], [0.286, 5.98, 8.54], [5.214, 6.737, 11.135], [2.669, 10.062, 6.246], [5.757, 5.348, 11.865], [9.507, 0.617, 8.368], [7.537, 9.067, 9.0], [5.611, 6.534, 8.465], [2.092, 7.518, 6.232], [8.942, 9.605, 8.473], [4.738, 3.371, 6.598], [8.087, 1.779, 11.763], [9.841, 1.017, 9.895], [7.131, 2.637, 8.135], [1.788, 3.089, 7.658], [9.565, 6.561, 12.539], [5.706, 2.26, 7.368], [6.842, 6.506, 6.236], [4.41, 2.56, 17.513], [4.104, 10.119, 13.375], [9.363, 2.643, 12.302], [7.398, 7.639, 15.378], [1.218, 7.956, 13.212], [0.674, 1.571, 14.98], [4.776, 4.11, 12.092], [2.506, 7.692, 10.963], [1.384, 10.056, 10.532], [0.099, 0.323, 11.156], [10.385, 5.517, 11.567], [1.808, 2.898, 6.02], [3.081, 8.616, 6.88], [8.866, 3.854, 16.208], [2.006, 9.005, 23.616], [9.005, 0.175, 19.879], [5.506, 9.003, 23.612], [5.512, 0.235, 20.082], [2.109, 9.225, 18.278], [0.63, 7.852, 17.684], [3.756, 2.605, 23.178], [2.225, 3.946, 16.209], [3.908, 1.426, 19.405], [5.517, 2.736, 19.807], [0.17, 5.223, 18.084], [3.759, 4.075, 21.787], [7.258, 4.074, 21.796], [5.533, 4.092, 18.371], [2.014, 6.562, 23.561], [3.542, 6.659, 13.398], [0.255, 4.078, 21.8], [7.255, 2.601, 23.183], [8.981, 7.873, 19.051], [0.068, 2.642, 17.732], [9.005, 6.561, 23.568], [0.289, 6.75, 19.441], [8.979, 4.076, 18.291], [5.72, 7.674, 15.541], [7.894, 6.127, 15.469], [9.039, 5.461, 19.985], [2.009, 3.754, 23.608], [7.26, 1.349, 21.597], [3.746, 6.673, 19.431], [3.764, 6.603, 21.602], [0.248, 1.352, 21.602], [8.002, 8.279, 14.012], [5.508, 5.192, 22.084], [0.253, 9.323, 21.802], [7.259, 6.601, 21.606], [3.76, 5.093, 18.172], [3.754, 9.323, 21.796], [9.004, 3.752, 23.616], [7.493, 4.32, 14.74], [1.868, 4.103, 18.095], [3.757, 7.854, 23.189], [0.157, 1.34, 19.378], [0.256, 7.857, 23.196], [9.006, 5.193, 22.092], [1.885, 0.096, 19.853], [5.507, 1.309, 23.548], [7.256, 7.853, 23.192], [3.755, 1.348, 21.596], [2.113, 2.525, 19.318], [7.258, 9.321, 21.798], [5.507, 6.559, 23.562], [5.302, 9.034, 17.392], [0.254, 2.605, 23.186], [7.25, 5.25, 18.121], [5.507, 10.437, 22.079], [0.258, 6.604, 21.61], [9.004, 9.004, 23.62], [2.004, 10.44, 22.085], [5.503, 3.751, 23.609], [7.352, 6.744, 19.517], [2.063, 7.925, 19.786], [5.501, 5.509, 19.98], [7.827, 8.534, 16.68], [2.004, 1.313, 23.553], [9.004, 10.441, 22.086], [7.236, 1.295, 19.542], [2.009, 5.194, 22.086], [3.757, 1.866, 14.705], [9.002, 1.31, 23.559], [7.168, 2.611, 17.822], [5.795, 7.899, 18.984], [3.602, 7.877, 17.71], [3.857, 3.294, 15.798], [9.834, 8.329, 13.346], [3.516, 3.109, 11.412], [9.541, 8.794, 17.394], [2.697, 10.011, 15.671], [4.855, 6.254, 14.58], [9.926, 2.398, 15.887], [1.992, 5.441, 19.898], [1.444, 5.6, 12.085], [6.826, 1.297, 16.349], [5.35, 10.491, 15.713], [6.441, 2.644, 15.132], [9.778, 9.632, 11.99], [0.897, 10.429, 15.589], [5.091, 4.746, 15.618], [0.312, 10.352, 17.593], [6.682, 0.078, 17.923], [8.974, 2.661, 19.696], [3.059, 1.489, 11.871], [8.552, 0.986, 15.963], [3.868, 10.35, 18.105]]}, "structure_after_r2SCAN": {"cell_angstrom": [10.5, 10.5, 29.0], "elements": "O Si O Si O O Si Si O Si O Si O O O O Si O O O O Si Si O O O Si O O O O O Si O O O O Si O O O O Si O O Si Si Si O O O Si O O Si O O O O O O Si Si O O O O O Si Si Si Si O O O O O Hf O Hf O Hf O O O O Hf O O O Hf O O O Hf Hf O O O O O Hf O O O Hf O O O O O Hf Hf Hf Hf Hf Hf O O Hf O O O O Hf Hf O Hf O O Hf O Hf O O O O Hf Hf Hf O O O O O Ga Nb Ga Ga O Ga Ga O O Nb O O O Ga O O O O O O O", "tags": "1100011110000011101010000110011010101000100101000000110010011111111111001212111211112212122112111112212212221221121221222122121222221111221212111111111111111111111111", "positions_angstrom": [[0.171, 1.518, 12.15], [6.939, 1.208, 10.763], [5.775, 4.204, 5.641], [0.482, 7.724, 6.284], [7.397, 4.171, 7.651], [2.676, 3.697, 10.028], [4.213, 0.257, 11.824], [3.933, 0.17, 14.716], [6.354, 5.54, 13.29], [7.151, 4.893, 6.204], [1.87, 5.605, 8.519], [2.647, 4.184, 8.53], [4.549, 8.046, 6.542], [10.038, 4.964, 7.516], [6.782, 2.417, 9.69], [6.906, 5.148, 10.581], [6.347, 6.555, 9.91], [0.224, 9.252, 5.74], [7.502, 7.694, 9.861], [6.677, 8.81, 7.655], [5.626, 1.049, 11.685], [1.114, 0.074, 6.192], [10.056, 5.0, 5.884], [2.691, 8.866, 8.445], [0.391, 0.531, 7.56], [9.878, 3.927, 11.415], [2.293, 6.912, 12.393], [0.072, 7.45, 7.86], [1.223, 1.496, 5.411], [10.211, 6.034, 10.024], [8.983, 3.191, 13.641], [8.544, 4.627, 5.38], [2.658, 9.012, 10.079], [0.797, 4.043, 5.404], [4.027, 9.743, 10.571], [3.434, 2.932, 5.695], [7.058, 10.287, 9.984], [5.918, 7.465, 7.173], [4.088, 4.281, 7.794], [10.306, 6.548, 5.402], [10.238, 8.944, 15.066], [8.363, 1.619, 7.746], [0.286, 5.98, 8.54], [5.223, 6.694, 11.109], [2.669, 10.062, 6.246], [5.769, 5.287, 11.792], [9.507, 0.617, 8.368], [7.537, 9.067, 9.0], [5.611, 6.534, 8.465], [2.092, 7.518, 6.232], [8.942, 9.605, 8.473], [4.738, 3.371, 6.598], [8.119, 1.73, 11.73], [9.877, 0.999, 9.882], [7.131, 2.637, 8.135], [1.788, 3.089, 7.658], [9.561, 6.466, 12.52], [5.706, 2.26, 7.368], [6.842, 6.506, 6.236], [4.595, 2.372, 17.232], [4.089, 9.974, 13.239], [9.427, 2.581, 12.209], [7.415, 7.576, 15.213], [1.225, 7.899, 13.148], [0.722, 1.457, 14.803], [4.81, 4.033, 12.013], [2.552, 7.632, 10.934], [1.422, 9.992, 10.516], [0.14, 0.262, 11.114], [10.396, 5.458, 11.527], [1.808, 2.898, 6.02], [3.081, 8.616, 6.88], [8.947, 3.808, 16.032], [2.086, 8.866, 23.374], [9.08, 0.039, 19.637], [5.586, 8.864, 23.369], [5.608, 0.096, 19.84], [2.2, 9.088, 18.057], [0.712, 7.736, 17.469], [3.836, 2.466, 22.936], [2.325, 3.813, 15.982], [4.013, 1.303, 19.179], [5.594, 2.618, 19.559], [0.243, 5.11, 17.841], [3.839, 3.936, 21.545], [7.338, 3.934, 21.554], [5.626, 3.981, 18.115], [2.094, 6.423, 23.318], [3.536, 6.542, 13.357], [0.335, 3.939, 21.557], [7.335, 2.462, 22.94], [9.062, 7.734, 18.809], [0.126, 2.525, 17.508], [9.085, 6.422, 23.325], [0.377, 6.617, 19.205], [9.058, 3.957, 18.105], [5.75, 7.574, 15.397], [7.986, 6.093, 15.295], [9.117, 5.337, 19.751], [2.089, 3.614, 23.365], [7.34, 1.209, 21.354], [3.83, 6.531, 19.193], [3.844, 6.464, 21.359], [0.328, 1.213, 21.359], [7.986, 8.264, 13.858], [5.588, 5.053, 21.842], [0.333, 9.184, 21.56], [7.339, 6.462, 21.363], [3.827, 4.927, 17.963], [3.834, 9.184, 21.553], [9.084, 3.613, 23.373], [7.568, 4.271, 14.612], [1.921, 3.969, 17.857], [3.837, 7.715, 22.946], [0.236, 1.196, 19.14], [0.336, 7.717, 22.953], [9.086, 5.054, 21.849], [1.945, -0.047, 19.623], [5.587, 1.17, 23.306], [7.336, 7.714, 22.95], [3.835, 1.209, 21.354], [2.22, 2.378, 19.039], [7.338, 9.181, 21.555], [5.587, 6.42, 23.319], [5.407, 8.932, 17.225], [0.334, 2.466, 22.944], [7.331, 5.146, 17.884], [5.587, 10.298, 21.836], [0.338, 6.465, 21.368], [9.084, 8.865, 23.378], [2.084, 10.301, 21.842], [5.583, 3.612, 23.366], [7.427, 6.624, 19.287], [2.154, 7.78, 19.557], [5.591, 5.375, 19.734], [7.828, 8.443, 16.532], [2.084, 1.174, 23.31], [9.084, 10.302, 21.843], [7.329, 1.18, 19.308], [2.089, 5.055, 21.843], [3.803, 1.743, 14.487], [9.082, 1.171, 23.316], [7.283, 2.526, 17.607], [5.866, 7.782, 18.807], [3.703, 7.744, 17.493], [3.956, 3.153, 15.599], [9.837, 8.256, 13.257], [3.534, 3.025, 11.373], [9.605, 8.653, 17.151], [2.714, 9.916, 15.54], [4.876, 6.144, 14.505], [9.95, 2.324, 15.646], [2.058, 5.294, 19.656], [1.451, 5.537, 12.032], [6.837, 1.238, 16.133], [5.38, 10.379, 15.522], [6.492, 2.58, 14.894], [9.793, 9.576, 11.92], [0.911, 10.339, 15.473], [5.184, 4.642, 15.536], [0.373, 10.24, 17.397], [6.762, 0.002, 17.688], [9.065, 2.53, 19.496], [3.067, 1.391, 11.743], [8.565, 0.934, 15.726], [3.95, 10.22, 17.906]]}, "run_times": ["melt and quench of 2 cells with the learned potential PET-MAD, 64 runs (166 atoms): 2,062 to 4,913 s each on 4 vCPUs (AMD EPYC, Intel Xeon).", "r²SCAN relaxation, 128 runs (166 atoms): 105 to 1,262 s each on 16 vCPUs (AMD EPYC, Intel Xeon).", "HSE06 single point, 4 runs (166 atoms): 441 to 734 s each on 16 vCPUs (AMD EPYC)."]}